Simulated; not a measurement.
{"formula": "MgSn(AsO4)2", "space_group": "C2/m", "property": "lattice thermal conductivity", "of": {"temperature_K": 300}, "method": {"name": "the phonons' Boltzmann equation with three-phonon, four-phonon and isotope scattering, and wave-like tunnelling between branches, on forces from r²SCAN", "program": "The DFT code, phono3py 4.13 and FourPhonon 1.3, with our own scripts for the force constants", "known_error": "In our test of r²SCAN near 300 K on 44 crystals that are bonded in three dimensions, it lay typically 13% above single crystals' measured values and 50% above polycrystals', and one in ten was off by a factor of 2."}, "notes": ["The crystal is taken as perfectly ordered, and any mixing of its elements on one kind of site, as in a solid solution, would usually lower the conductivity, and greatly if their masses differ widely.", "The conductivity is a mean over directions, for the perfect lattice as it is at 0 K, whether or not that survives to this temperature.", "The force constants were fitted to the forces in 118 randomly displaced supercells, with Born charges found by perturbation theory with r²SCAN.", "The strongest bonds set the cubic forces' share, which says little of a loosely held atom.", "The carriers' medians are weighted by the heat that each mode carries, and that of the free path needn't be the product of the other two. These medians follow whichever modes still carry the heat, so more scattering can raise them.", "The carriers' speed along a direction is only its part that way, and the figures that name no direction are of the mean.", "Branches are counted from the lowest at each wavevector.", "The phonons' mesh has 630 wavevectors, and a listed mode's share of the heat is that of all its equivalent wavevectors together. The modes nearest Γ also stand for the longer waves that the mesh misses, so their shares, and those of the lowest frequencies, depend on the mesh.", "Tunnelling between branches is in the conductivity, and is left out of the shares of the heat and of the medians.", "An element's sites are numbered in the order in which the structure lists them.", "Wavevectors q are in the reciprocal axes of the conventional cell.", "The values leave out spin–orbit coupling.", "The remaining notes are on the crystal's structure and ground state.", "The gap in r²SCAN is typically 20 to 30% too narrow, by our tests."], "values": {"conductivity_W_per_m_K": 8.9, "conductivity_by_axis_W_per_m_K": {"a": 8.3, "b": 12, "c": 6.6}, "principal_conductivities_W_per_m_K": [5.7, 9.4, 12], "isotopically_pure_conductivity_W_per_m_K": 8.9, "conductivity_in_100_nm_grains_W_per_m_K": 5.8, "conductivity_by_axis_within_one_100_nm_grain_W_per_m_K": {"a": 5.0, "b": 8.0, "c": 4.5}, "frequency_below_which_heat_is_carried_in_100_nm_grains_cm-1": {"50%": 94, "90%": 243}, "percent_of_heat_by_the_lowest_three_branches_in_100_nm_grains": 65, "lattice_thermal_diffusivity_mm2_per_s": 3.7, "isochoric_heat_capacity_MJ_per_m3_K": 2.41, "heat_carriers": {"median_free_path_nm": 34, "median_speed_km_per_s": 3.0, "median_lifetime_ps": 11, "percent_of_heat_capacity_that_carries_half_the_heat": 1.3}, "heat_carriers_along_the_best_direction": {"median_speed_km_per_s": 2.3, "median_lifetime_ps": 8.9, "percent_of_heat_capacity_that_carries_half_the_heat": 1.2}, "heat_carriers_along_the_worst_direction": {"median_speed_km_per_s": 1.7, "median_lifetime_ps": 9.1, "percent_of_heat_capacity_that_carries_half_the_heat": 1.1}, "frequency_below_which_heat_is_carried_cm-1": {"50%": 70, "90%": 208}, "percent_of_heat_by_frequency_cm-1": {"0 to 50": 31, "50 to 100": 39, "100 to 150": 12, "150 to 200": 8, "200 to 250": 5, "250 to 300": 2, "over 300": 4}, "percent_of_heat_by_branch": {"1": 26, "2": 25, "3": 25, "4": 3, "5": 3, "6": 3, "7 to 36": 15}, "modes_that_carry_the_most_heat": [{"branch": 3, "at": "q = (1/5, 0, 0)", "equivalent_wavevectors": 2, "frequency_cm-1": 40, "speed_km_per_s": 5.3, "lifetime_ps": 58, "percent_of_heat": 3.5}, {"branch": 2, "at": "q = (0, 1/9, 1/7)", "equivalent_wavevectors": 4, "frequency_cm-1": 36, "speed_km_per_s": 3.6, "lifetime_ps": 77, "percent_of_heat": 3.1}, {"branch": 3, "at": "q = (1/5, 1/9, 0)", "equivalent_wavevectors": 4, "frequency_cm-1": 62, "speed_km_per_s": 6.2, "lifetime_ps": 23, "percent_of_heat": 3.0}, {"branch": 3, "at": "q = (0, 1/9, 0)", "equivalent_wavevectors": 2, "frequency_cm-1": 48, "speed_km_per_s": 7.0, "lifetime_ps": 32, "percent_of_heat": 2.6}, {"branch": 1, "at": "q = (1/5, 1/9, 0)", "equivalent_wavevectors": 4, "frequency_cm-1": 32, "speed_km_per_s": 3.0, "lifetime_ps": 75, "percent_of_heat": 2.4}, {"branch": 1, "at": "q = (1/5, 0, 0)", "equivalent_wavevectors": 2, "frequency_cm-1": 25, "speed_km_per_s": 3.0, "lifetime_ps": 110, "percent_of_heat": 2.2}, {"branch": 3, "at": "q = (0, 0, 1/7)", "equivalent_wavevectors": 2, "frequency_cm-1": 36, "speed_km_per_s": 5.2, "lifetime_ps": 34, "percent_of_heat": 1.8}, {"branch": 2, "at": "q = (1/5, 1/9, 1/7)", "equivalent_wavevectors": 4, "frequency_cm-1": 48, "speed_km_per_s": 3.5, "lifetime_ps": 41, "percent_of_heat": 1.5}], "heat_capacity_weighted_anharmonic_linewidth_percent_of_frequency": 1.6, "cubic_forces_at_classical_thermal_displacements_percent_of_harmonic": 15, "four_phonon_percent_of_heat_carrying_phonons_scattering": 5, "tunnelling_percent_of_conductivity": 3}, "structure": {"cell": {"a": 8.145, "b": 5.498, "c": 6.575, "beta": 91.11}, "sites": [["Mg", "2a", 0, 0, 0], ["Sn", "2c", 0, 0, 0.5], ["As", "4i", 0.35, 0, 0.2505], ["O", "4i", 0.2416, 0, 0.0391], ["O", "4i", 0.246, 0, 0.4702], ["O", "8j", 0.0246, 0.2474, 0.7403]], "relaxed_in": "r²SCAN", "starting_structure": "a calculated one, made by putting other elements into a structure from the Materials Project or the Crystallography Open Database and relaxing it with the learned potential PET-OMat"}, "ground_state": {"method": "r²SCAN", "program": "dft", "energy_above_hull_meV_per_atom": 31, "magnetic_order": "none"}, "notes_on_the_results": {"notes": ["The direction of the lowest principal value lies 31° from c.", "The conductivity would be 5% higher without four-phonon scattering, and unchanged in the relaxation-time approximation.", "Our own correction for the longest sound waves, which phono3py's mesh samples poorly, gives 13% of the conductivity.", "The grains' walls are taken to scatter every phonon. The conductivity in grains includes 0.30 W/(m K) of tunnelling, which was calculated again with the walls' scattering added to the modes' widths. The values by axis within one grain include tunnelling.", "Tunnelling isn't calculated again for the mean values without four-phonon scattering and with one isotope of each element, but is held at 0.29 W/(m K).", "By the fitted force constants, the lowest optical mode at Γ is 138 cm⁻¹, moving the atoms mostly along c, with 59% of its kinetic energy on As and 41% on O (22% on O1 and 17% on O2); and the lowest mode of the waves that double the cell, at q = (0, 0, 1/2), is 69 cm⁻¹, moving the atoms mostly along b, with 46% of its kinetic energy on Sn, 31% on As and 23% on O (15% on O3). A mode can be low because its atoms are heavy, so these shares needn't show which atom is held most loosely.", "A separate calculation of its harmonic spectrum, by frozen waves, found no imaginary mode at its own wavevectors."]}, "run_times": {"this_property": ["Drawing of randomly displaced supercells: 2 s on 4 vCPUs (AMD EPYC).", "r²SCAN single point, 26 runs: from 5 s (48 atoms, 12 k-points) to 13 s (60 atoms, 12 k-points) on 16 vCPUs (AMD EPYC), summing to 4.0 min.", "r²SCAN single point, 96 runs: from 11 s (36 atoms, 2×2×2 k-mesh) to 26 s (60 atoms, 6 k-points) on 4 vCPUs (AMD EPYC), summing to 29 min.", "r²SCAN DFPT permittivity and Born charges with their ground state (12 atoms, 100 k-points, further k-points of its own for the field's response): 24 s on 16 vCPUs (AMD EPYC).", "phono3py and FourPhonon, phonon Boltzmann transport with three-phonon scattering and randomly sampled four-phonon processes, after a fit of force constants to given forces (12 atoms, 630 three-phonon q-points): 7.5 min on 16 vCPUs (AMD EPYC).", "Together these used 5.1 vCPU-hours."]}}